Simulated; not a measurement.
{"formula": "V2Ir3Pt", "space_group": "Cmmm", "property": "plasma frequency and Fermi velocity", "method": {"name": "r²SCAN", "program": "The DFT code and BoltzTraP2 26.3.1", "known_error": "In our tests on 28 metals, its plasma frequencies missed the measured ones by 13% in the median and were mostly too high, most of all in the magnets Fe and FeSn, at 1.7 and 2.6 times the measured."}, "notes": ["BoltzTraP2 interpolated the bands from 2621 irreducible k-points. The sums over the Fermi surface are at 300 K, without spin–orbit coupling. The plasma frequency is Drude's, unscreened. All electrons are taken to have one mean free path λ, which isn't calculated. Correlations that make electrons heavier are left out.", "These are the figures of the magnetic order that is given, and can change much with that order.", "The remaining notes are on the crystal's structure and ground state.", "r²SCAN can give a metal moments that are too large, or that the real one lacks, and can choose the wrong order."], "values": {"plasma_frequency_eV": 4.51, "rms_fermi_velocity_1e5_m_per_s": 4.16, "resistivity_times_mean_free_path_1e-16_ohm_m2": 11.2, "lowest_plasma_frequency_eV": 4.1, "highest_plasma_frequency_eV": 5.0, "resistivity_times_mean_free_path_along_best_axis_1e-16_ohm_m2": 9.62, "resistivity_times_mean_free_path_along_worst_axis_1e-16_ohm_m2": 13.0, "spin_polarisation_of_current_percent": 18}, "structure": {"cell": {"a": 3.865, "b": 11.608, "c": 3.741}, "sites": [["V", "4i", 0, 0.3344, 0], ["Ir", "2c", 0.5, 0, 0.5], ["Ir", "4j", 0, 0.1688, 0.5], ["Pt", "2a", 0, 0, 0]], "relaxed_in": "r²SCAN", "starting_structure": "a calculated one from the Alexandria database"}, "ground_state": {"method": "r²SCAN", "program": "dft", "energy_above_hull_meV_per_atom": 75, "magnetic_order": "ferromagnetic"}, "notes_on_the_results": {"notes": ["The plasma frequency is 5.00 eV along a, 4.40 along c and 4.10 along b, with a root mean square of 4.51.", "The resistivity times λ is 9.62 × 10⁻¹⁶ Ω m² along a, 11.5 along c and 13.0 along b, with a harmonic mean of 11.2.", "The mean plasma frequency is 3.47 eV for the majority spin and 2.89 eV for the minority spin, which add in squares. In these sums the two spins have 0.45 and 0.18 states per eV and atom, with root-mean-square velocities of 3.79 and 4.96 × 10⁵ m/s. With one relaxation time, the current's spin polarisation is 18%, in favour of the majority spin."]}, "run_times": {"this_property": ["r²SCAN single point with band energies, 11 runs (6 atoms, 1,080 k-points, spin-polarised): from 12 s (bands at 156 k-points) to 22 s (bands at 655 k-points) on 16 vCPUs, summing to 3.0 min.", "BoltzTraP2, band interpolation and Boltzmann transport, 4 runs (6 atoms): from 8 s (14 bands, 156 irreducible k-points) to 54 s (16 bands, 2,621 irreducible k-points) on 4 vCPUs (AMD EPYC), summing to 91 s.", "Together these used 54 vCPU-minutes."]}}